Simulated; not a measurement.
{"formula": "C11H11NO4S", "space_group": "P-1", "property": "electric field gradients and quadrupole couplings", "method": {"name": "r²SCAN+rVV10", "program": "dft", "known_error": "In our tests on 74 crystals, 83 quadrupole couplings of various elements lay typically 10% from the measured ones, and within 25% four times in five, though small ones can be far off."}, "notes": ["The gradients are for atoms at rest. Vzz is the tensor's principal value of largest size. A coupling is the size of eQVzz/h, for the isotope's tabulated quadrupole moment Q (Stone, IAEA, INDC(NDS)-0833, 2021). A site's number counts its element's sites in the structure's order.", "Our tests had no ²H, and no ¹⁴N in a molecule. Where water or a CH₃, NH₃ or NH₄ group turns, a measured coupling is an average, and can be far smaller.", "The remaining notes are on the crystal's structure and ground state.", "In a crystal of molecules, the gap in r²SCAN+rVV10 was typically 35 to 45% narrower than by G₀W₀ in our tests."], "caution": "Some of these results are doubtful; see the notes after them.", "structure": {"cell": {"a": 6.749, "b": 8.266, "c": 10.356, "alpha": 71.68, "beta": 77.03, "gamma": 78.11}, "sites": [["C", "2i", 0.01, 0.1353, 0.2512], ["C", "2i", 0.2204, 0.6267, 0.4463], ["C", "2i", 0.2237, 0.6311, 0.3109], ["C", "2i", 0.2464, 0.331, 0.0993], ["C", "2i", 0.258, 0.3378, 0.9578], ["C", "2i", 0.2652, 0.1783, 0.9166], ["C", "2i", 0.2582, 0.478, 0.1332], ["C", "2i", 0.2612, 0.4778, 0.2734], ["C", "2i", 0.2544, 0.4706, 0.5465], ["C", "2i", 0.2953, 0.3167, 0.5112], ["C", "2i", 0.3007, 0.3221, 0.3754], ["H", "2i", -0.0054, 0.986, 0.6679], ["H", "2i", 0.0445, 0.8747, 0.837], ["H", "2i", 0.0917, 0.7617, 0.7114], ["H", "2i", 0.1213, 0.1848, 0.8819], ["H", "2i", 0.193, 0.7463, 0.4736], ["H", "2i", 0.1958, 0.7526, 0.2331], ["H", "2i", 0.2527, 0.4696, 0.6518], ["H", "2i", 0.2692, 0.6022, 0.9473], ["H", "2i", 0.2884, 0.0604, 0.9995], ["H", "2i", 0.3252, 0.1936, 0.5867], ["H", "2i", 0.3886, 0.1755, 0.8285], ["O", "2i", 0.2652, 0.4792, 0.8659], ["O", "2i", 0.2709, 0.6271, 0.0379], ["O", "2i", 0.3029, 0.9912, 0.4363], ["O", "2i", 0.4226, 0.8769, 0.7466], ["N", "2i", 0.2234, 0.172, 0.2045], ["S", "2i", 0.3675, 0.1333, 0.3229]], "relaxed_in": "r²SCAN+rVV10", "starting_structure": "a measured one from the Crystallography Open Database"}, "values": {"sites": {"C1": {"Vzz_1e21_V_per_m2": 3.69, "asymmetry": 0.11}, "C2": {"Vzz_1e21_V_per_m2": 3.53, "asymmetry": 0.11}, "C3": {"Vzz_1e21_V_per_m2": 3.04, "asymmetry": 0.23}, "C4": {"Vzz_1e21_V_per_m2": 2.44, "asymmetry": 0.13}, "C5": {"Vzz_1e21_V_per_m2": 4.55, "asymmetry": 0.37}, "C6": {"Vzz_1e21_V_per_m2": 0.74, "asymmetry": 0.82}, "C7": {"Vzz_1e21_V_per_m2": -3.41, "asymmetry": 0.67}, "C8": {"Vzz_1e21_V_per_m2": 2.09, "asymmetry": 0.45}, "C9": {"Vzz_1e21_V_per_m2": 3.57, "asymmetry": 0.11}, "C10": {"Vzz_1e21_V_per_m2": 3.2, "asymmetry": 0.24}, "C11": {"Vzz_1e21_V_per_m2": -2.02, "asymmetry": 0.33}, "H1": {"Vzz_1e21_V_per_m2": 2.8, "asymmetry": 0.06, "isotope": "2H", "quadrupole_coupling_size_MHz": 0.193, "highest_NQR_line_MHz": 0.148}, "H2": {"Vzz_1e21_V_per_m2": 2.78, "asymmetry": 0.06, "isotope": "2H", "quadrupole_coupling_size_MHz": 0.192, "highest_NQR_line_MHz": 0.147}, "H3": {"Vzz_1e21_V_per_m2": 2.72, "asymmetry": 0.07, "isotope": "2H", "quadrupole_coupling_size_MHz": 0.188, "highest_NQR_line_MHz": 0.144}, "H4": {"Vzz_1e21_V_per_m2": 2.8, "asymmetry": 0.02, "isotope": "2H", "quadrupole_coupling_size_MHz": 0.193, "highest_NQR_line_MHz": 0.146}, "H5": {"Vzz_1e21_V_per_m2": 2.81, "asymmetry": 0.07, "isotope": "2H", "quadrupole_coupling_size_MHz": 0.194, "highest_NQR_line_MHz": 0.149}, "H6": {"Vzz_1e21_V_per_m2": 2.88, "asymmetry": 0.05, "isotope": "2H", "quadrupole_coupling_size_MHz": 0.199, "highest_NQR_line_MHz": 0.152}, "H7": {"Vzz_1e21_V_per_m2": 2.69, "asymmetry": 0.06, "isotope": "2H", "quadrupole_coupling_size_MHz": 0.186, "highest_NQR_line_MHz": 0.142}, "H8": {"Vzz_1e21_V_per_m2": 1.98, "asymmetry": 0.2, "isotope": "2H", "quadrupole_coupling_size_MHz": 0.137, "highest_NQR_line_MHz": 0.109}, "H9": {"Vzz_1e21_V_per_m2": 2.84, "asymmetry": 0.01, "isotope": "2H", "quadrupole_coupling_size_MHz": 0.196, "highest_NQR_line_MHz": 0.148}, "H10": {"Vzz_1e21_V_per_m2": 2.8, "asymmetry": 0.06, "isotope": "2H", "quadrupole_coupling_size_MHz": 0.194, "highest_NQR_line_MHz": 0.148}, "H11": {"Vzz_1e21_V_per_m2": 2.8, "asymmetry": 0.02, "isotope": "2H", "quadrupole_coupling_size_MHz": 0.194, "highest_NQR_line_MHz": 0.146}, "O1": {"Vzz_1e21_V_per_m2": -13.9, "asymmetry": 0.26, "isotope": "17O", "quadrupole_coupling_size_MHz": 8.62, "highest_NQR_line_MHz": 2.55}, "O2": {"Vzz_1e21_V_per_m2": 12.6, "asymmetry": 0.24, "isotope": "17O", "quadrupole_coupling_size_MHz": 7.77, "highest_NQR_line_MHz": 2.3}, "O3": {"Vzz_1e21_V_per_m2": 11.7, "asymmetry": 0.08, "isotope": "17O", "quadrupole_coupling_size_MHz": 7.23, "highest_NQR_line_MHz": 2.17}, "O4": {"Vzz_1e21_V_per_m2": 11.3, "asymmetry": 0.15, "isotope": "17O", "quadrupole_coupling_size_MHz": 7.0, "highest_NQR_line_MHz": 2.09}, "N": {"Vzz_1e21_V_per_m2": -11.2, "asymmetry": 0.09, "Vzz_axis": "at 77° to its shortest bond (to C)", "isotope": "14N", "quadrupole_coupling_size_MHz": 5.51, "highest_NQR_line_MHz": 4.26}, "S": {"Vzz_1e21_V_per_m2": 3.51, "asymmetry": 0.14, "isotope": "33S", "quadrupole_coupling_size_MHz": 5.89, "highest_NQR_line_MHz": 2.95}}}, "ground_state": {"method": "r²SCAN+rVV10", "program": "dft", "energy_above_hull_meV_per_atom": 251, "magnetic_order": "none"}, "notes_on_the_results": {"notes": ["By Löwdin's projections, N's p orbital along the axis of Vzz holds 1.71 electrons, and the two across it 1.18 each on average. These counts move charge from anions to cations, so they compare only between sites with like neighbours, and to about 0.03 electron. In our tests such counts followed large changes of a gradient, but not always those of about 10%.", "Where the asymmetry is near 1, Vzz's sign and axis say little."]}, "run_times": {"this_property": ["r²SCAN+rVV10 single point with electric field gradients (56 atoms, 90 k-points): 14 s on 16 vCPUs (AMD EPYC).", "r²SCAN+rVV10 single point (56 atoms, 90 k-points): 40 s on 16 vCPUs (AMD EPYC).", "Together these used 14 vCPU-minutes."]}}